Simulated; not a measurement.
{"formula": "La2IrO5", "space_group": "I4/m", "property": "magnetic ground state among collinear orders", "method": {"name": "r²SCAN", "program": "dft", "known_error": "On oxides and halides that come out as metals without a U in our tests, it told rightly whether a magnet has a net moment or is an antiferromagnet in 25 of 44, and gave moments to 32 of 38 that have no magnetic order."}, "notes": ["The moments are spins alone, and a site's is that within a sphere whose radius is about 0.4 of its atom's shortest bond. That holds only a third to three quarters of a 4d or 5d ion's spin.", "A label such as O2 counts that element's sites, in the structure's order.", "The values with spin–orbit coupling rest on a further run, with no atom moved and the spins started along c. All the others leave it out.", "Without a U, r²SCAN can turn an insulating oxide or halide with moments into a metal.", "The magnetic orders were compared without spin–orbit coupling, which is strong on Ir, and can change which is lowest.", "r²SCAN can give a metal moments that are too large, or that the real one lacks, and can choose the wrong order."], "caution": "Some of these results are doubtful; see the notes after them.", "structure": {"cell": {"a": 9.092, "c": 5.802}, "sites": [["La", "8h", 0.1069, 0.3196, 0], ["Ir", "4e", 0, 0, 0.2611], ["O", "4d", 0, 0.5, 0.25], ["O", "16i", 0.0942, 0.8111, 0.2467]], "relaxed_in": "r²SCAN", "starting_structure": "a calculated one from the Open Quantum Materials Database"}, "values": {"magnetic_order": "antiferromagnetic", "kind_of_order_is_decided_in_this_method": false, "net_moment_μB_per_formula_unit": 0.0, "site_moments_μB": {"Ir": [0.93, -0.93], "O2": [0.27, -0.27, 0.16, -0.16]}, "with_spin_orbit": {"sizes_of_spin_moments_μB": {"Ir": 0.86, "O": {"from": 0.01, "to": 0.24}}}, "without_it_on_the_same_k_points": {"sizes_of_spin_moments_μB": {"Ir": 0.93, "O": {"from": 0.01, "to": 0.27}}}, "list_of_orders": [{"order": "spins opposed in none of the Ir–Ir pairs at 2.49 Å, none at 3.29 Å and all at 6.44 Å (0.7 μB on Ir)", "energy_meV_per_magnetic_atom": -1.9}, {"order": "spins opposed in none of the Ir–Ir pairs at 2.49 Å, none at 3.29 Å and half at 6.44 Å (0.7 μB on Ir)", "energy_meV_per_magnetic_atom": -1.4}, {"order": "parallel spins (0.7 μB on Ir)", "energy_meV_per_magnetic_atom": 0}, {"order": "spins opposed in none of the Ir–Ir pairs at 2.49 Å, all at 3.29 Å and half at 6.44 Å", "energy_meV_per_magnetic_atom": 9.5}, {"order": "spins opposed in all of the Ir–Ir pairs at 2.49 Å, all at 3.29 Å and all at 6.44 Å (0.7 μB on Ir)", "energy_meV_per_magnetic_atom": 20}, {"order": "the ground state's order (spins opposed in all of the Ir–Ir pairs at 2.49 Å, none at 3.29 Å and half at 6.44 Å)", "energy_meV_per_magnetic_atom": 30}]}, "ground_state": {"method": "r²SCAN", "program": "dft", "energy_above_hull_meV_per_atom": 29}, "notes_on_the_results": {"notes": ["By their coarse meshes of k-points, the list's energies can be several meV off.", "The magnetic order is undecided, since the states that were compared may fill their orbitals differently. The values are for the one that ends lowest. Spins are opposed in all of the Ir–Ir pairs at 2.77 Å and in none at 3.03 Å. The spins form (101) layers 2.3 to 2.6 Å apart, two up and two down.", "This is the lowest state found from 13 collinear starts. The list's distances and energies, per Ir, are from rougher runs with fewer k-points, on the structure to which parallel spins first relaxed. With the two compared states relaxed and with the full k-points, this state lies 43 meV per Ir below parallel spins. The order that is lowest in the list ends 61 meV per Ir above this one. The list leaves out further states, from +24 up.", "The starting structure's symmetry leaves electrons in a partly filled degenerate level, which this order's lower symmetry splits. Parallel spins weren't found with it split alike, so the difference between the two isn't a coupling of spins alone.", "In its magnetic order, a distortion strains the crystal by up to 0.6% and shifts atoms by up to 0.04 Å, which is averaged out in the structure that is given. Before that averaging, Ir has 4 O (2 at 1.89 and 2 at 1.95 Å).", "Spin–orbit coupling takes the ground state's density of states at the Fermi level from 0.07 to 0.00 per eV per atom."]}}